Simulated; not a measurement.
{"formula": "TaNb2In", "space_group": "Cmmm", "property": "Bader charges", "method": {"name": "r²SCAN, with Bader's analysis of the density", "program": "our DFT code", "known_error": "In our tests on over 100 crystals, our DFT code's and VASP's mean charges of an element differed by 0.01 e in the median, and by about 0.3 e at most, in perchlorates, where our DFT code's match a calculation with all the electrons."}, "notes": ["A Bader charge is not an oxidation state: in a salt it's usually smaller, and in an alloy it also counts how the atoms share the space.", "Our own script averages the atoms' charges, and gives any maximum of the density on a bond between two like atoms of a non-metal or metalloid to those atoms.", "Electrons between the atoms, as in an electride, count as an atom's unless the density has a maximum there.", "The values leave out spin–orbit coupling."], "caution": "The crystal's structure or ground state is in some doubt; see the notes after the results.", "structure": {"cell": {"a": 3.494, "b": 4.596, "c": 9.397}, "sites": [["Ta", "2a", 0, 0, 0], ["Nb", "4l", 0, 0.5, 0.2431], ["In", "2d", 0, 0, 0.5]], "relaxed_in": "r²SCAN", "starting_structure": "a calculated one, made by putting other elements into a structure from the Materials Project or the Crystallography Open Database and relaxing it with the learned potential PET-OMat"}, "values": {"mean_charges_e": {"Ta": 0.03, "Nb": 0.21, "In": -0.44}, "mean_basin_volumes_Å3": {"Ta": 18.5, "Nb": 18.0, "In": 20.9}}, "ground_state": {"method": "r²SCAN", "program": "our DFT code", "energy_above_hull_meV_per_atom": 52, "magnetic_order": "none"}, "notes_on_the_results": {"notes": ["The remaining notes are on the crystal's structure and ground state.", "Another structure of this formula, one from Alexandria in space group P4/mmm, lies 48 meV per atom below the crystal."]}, "run_times": {"this_property": ["Our DFT code, r²SCAN single point with Bader charges (4 atoms, 2,888 k-points): 32 s on 4 vCPUs (AMD EPYC)."]}}